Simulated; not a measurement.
{"formula": "LaYPdCu", "space_group": "Amm2", "property": "optical response and colour of a metal", "method": {"name": "r²SCAN", "program": "dft", "known_error": "In our tests on 21 metals, its reflectance near 633 nm missed the measured one by 4 percentage points in the median, but by 19 to 28 in copper, TiN and AuAl₂, and in an earlier test by 38 in VN."}, "notes": ["The spectrum is that of independent particles, without local fields or spin–orbit coupling. The free electrons' damping isn't calculated, but taken as 0.1 eV. The transitions between bands are smeared by 0.1 eV, and their lifetimes, which would smooth peaks and dips, are left out.", "A reflectance is a flat surface's at normal incidence, and the colour is that of its mirror reflection in daylight. They and ε are means over polarisations. The film is free-standing and has that mean ε, and the sunlight is AM1.5G. The sphere is far smaller than the wavelength, and a value for a range is a mean over photon energy. The dip is the lowest clear local minimum from 390 to 750 nm, and its place is only rough.", "r²SCAN puts the filled d bands of Cu too high, so any transitions from them begin too low, in a true metal by some tenths of an eV. r²SCAN misplaces the f levels of La, so the transitions from or to them are unreliable.", "The lowest plasmon is taken as the first energy at which ε₁ rises through zero with an ε₂ under 2, or under 5 if that zero is sharp. The strongest peak of energy loss can lie far higher. Over 8 eV ε₁ often grazes zero, so the plasmon can be many eV wide, and another zero could have counted. Its energy hasn't been tested against measurement."], "values": {"unscreened_plasma_energy_of_free_electrons_eV": 3.66, "least_unscreened_plasma_energy_over_polarisations_eV": 2.95, "polarisation_of_plasmon_and_onset": "along a", "lowest_plasmon_eV": 11.38, "interband_onset_eV": null, "reflectance_percent": {"450 nm": 40, "550 nm": 50, "633 nm": 51, "650 nm": 51}, "permittivity_at_633_nm": {"ε1": -2.1, "ε2": 14}, "dip_in_reflectance": {"wavelength_nm": 390, "reflectance_percent": 39}, "interband_ε2": {"0.5 eV": 73, "0.75 eV": 57, "1 eV": 33, "1.25 eV": 22, "1.5 eV": 16, "2 eV": 14, "3 eV": 9.5, "5 eV": 6.7}, "plasmonic_quality_−ε1/ε2_at_633_nm": 0.15, "colour_CIELAB": {"L*": 76, "a*": 0, "b*": 9, "C*": 9}, "sunlight_absorbed_by_an_opaque_piece_percent": 42, "daylight_through_a_10_nm_film_percent": 36, "width_of_hyperbolic_range_eV": 0.0, "absorption_of_a_small_sphere_in_water_um2_per_um3": {"400 to 700 nm": 23, "700 to 1350 nm": 7.1}, "mean_interband_ε2_from_800_to_2500_nm": 38}, "structure": {"cell": {"a": 4.563, "b": 3.901, "c": 10.668}, "sites": [["La", "2a", 0, 0, 0], ["Y", "2b", 0.5, 0, 0.2748], ["Pd", "2b", 0.5, 0, 0.5664], ["Cu", "2a", 0, 0, 0.7176]], "relaxed_in": "r²SCAN", "starting_structure": "a calculated one from the Alexandria database"}, "ground_state": {"method": "r²SCAN", "program": "dft", "energy_above_hull_meV_per_atom": 20, "magnetic_order": "none"}, "notes_on_the_results": {"notes": ["The free electrons' plasma energy is 3.66 eV (4.1 along a, 3.8 along b and 2.9 along c). The plasmon is given for light polarised along a, where the crystal conducts best. That polarisation's ε₁ first rises through zero at 2.30 eV, but with an ε₂ of 8.1 that is too damped to count as a plasmon. The lowest zero that is sharp, or has little loss, is the plasmon at 11.38 eV.", "For light polarised along a, the ε₂ of the transitions between bands is already over 1 at 0.3 eV, the lowest energy that is looked at, so no onset is given. A clear window, in which it stays under 1 just above the plasmon, is looked for only where the plasmon lies under 5 eV.", "At 633 nm, depending on the polarisation, it reflects 47% along a, 53% along b and 52% along c, a contrast of 6 points.", "The absorption of a small sphere of it in water has no strong, clear peak between 0.5 and 5 eV, but rises to 80 μm² per μm³ by 5 eV. The sphere's plasmon needs ε₁ near −3.5 and a small ε₂.", "From 2.30 eV to 3.05 eV, ε₁ is negative for one polarisation and positive for another, and that is the widest of several such stretches. But to count as hyperbolic it has to be larger in size than ε₂ in both, and no such range is 0.05 eV wide. Within that stretch it comes nearest at 2.56 eV, where ε is 1.9 + 8.8i along a, −0.94 + 8.8i along b and −3.2 + 10i along c."]}, "run_times": {"this_property": ["r²SCAN single point with independent-particle optics (4 atoms, 648 k-points, 324-point k-mesh for the optics, 81 bands, k·p interpolation between the k-points): 56 s on 4 vCPUs (AMD EPYC)."]}}